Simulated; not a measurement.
{"reaction": "SnMe3(nBu) → SnHMe3 + C4H8", "what": "β-Hydride elimination from nBu in butyltrimethyltin, in the gas", "ligands": {"Me": "methyl", "nBu": "butyl"}, "about": "Each species is calculated as one uncharged molecule in vacuum, in its lowest form found, whatever its form in a real solid, liquid or vapour. Molecules are chosen to fill series, and some have never been made.", "series": ["β-Hydride elimination from nBu in MMe3(nBu), in the gas", "β-Hydride elimination from X in SnMe3X, in the gas"], "method": {"program": "The DFT code, in Gaussian basis sets, with all electrons and scalar relativity (X2C).", "structures": "Shapes, conformers and spins were searched with the learned potential OrbMol-v2. The lowest few of each spin were then relaxed in PBE0-D3(BJ), which also gave the harmonic vibrations. That used x2c-TZVPPall on C and H, and the energies' basis on other atoms.", "energies": "Single points on those structures, each with a search for lower electronic states, in x2c-TZVPPall (quadruple zeta from K on) with added diffuse functions, and with no counterpoise correction. Open shells are unrestricted, and so is a singlet where that lowers it. Each species has the spin that is lowest in ωB97M-V, which is the main method. ωB97M(2) is a double hybrid.", "CCSD(T)": "On restricted Hartree–Fock orbitals, in x2c-TZVPPall, plus MP2's change on going to x2c-QZVPPall with added diffuse functions. Hf to Hg instead have cc-pwCVTZ-PP and cc-pwCVQZ-PP, with core potentials. The valence is correlated, with any shells just under it, and the rest is frozen. It isn't extrapolated to a complete basis.", "thermal_terms": "An ideal gas at 1 bar, of rigid rotors with PBE0-D3(BJ)'s unscaled harmonic vibrations. The entropy of modes under about 100 cm⁻¹ is damped by Grimme's formula. Only one conformer counts, so entropies and free energies of floppy molecules are rough. All the methods share these terms, and the spin–orbit shift.", "charges_and_bond_orders": "Intrinsic charges and spin populations come from the DFT code's own form of intrinsic atomic orbitals, and bond orders are Wiberg–Mayer indices in similar orbitals.", "spin_orbit_coupling": "Its shift is that of self-consistent two-component PBE0, in a triple-zeta basis with spin–orbit core potentials on heavy atoms. A light degenerate radical has its first-order lowering instead, and a free F, Cl or Br atom has its hydride's shift plus that lowering (an atom's from the DFT code's built-in PBE atom)."}, "check_against_measurements": "This kind of step is unchecked, as the check had no such case. On 16 measured enthalpies of reductive elimination (of H2, CH4, SiH4 or a halogen, mostly from groups 13 and 14), ωB97M-V is off by a mean of 11 kJ/mol (3.7%), and passes the marks that were set beforehand.", "check_of_the_search": "Of 139 random reactions that were searched again, with 2.5 times the effort and other random starts, 0 of 263 species and 2 of 32 saddles came out over 4 kJ/mol lower. The largest fall in a barrier was 41 kJ/mol (13%). The reaction enthalpies moved by a mean of 0.1 kJ/mol (0.04%). That leaves out 1 whose repeat hadn't ended.", "products_less_reactants": {"enthalpy_at_298_K_kJ_per_mol": {"ωB97M-V": 99.3, "PBE0-D3(BJ)": 108.7, "r²SCAN-D4": 99.4, "ωB97M(2)": 101.6, "CCSD(T)": 100.4}, "agreement": "The 5 values agree on its sign. They span 9 kJ/mol, or 10% of ωB97M-V's.", "its_parts_kJ_per_mol": {"ωB97M-V electronic energy": 115.8, "spin–orbit shift": 0.0, "PBE0-D3(BJ) zero-point energy": -16.6, "heating to 298 K": 0.0}, "PBE0-D3(BJ)_entropy_at_298_K_J_per_mol_K": 158, "ωB97M-V_Gibbs_energy_at_1_bar_kJ_per_mol": {"298 K": 52, "500 K": 17, "700 K": -19}, "D3(BJ)_dispersion's_part_of_PBE0's_value_kJ_per_mol": 15.6}, "barrier": {"path": "One step, in the reactant's spin, in which a hydrogen moves from the ligand's β carbon to the centre, through a four-membered ring. No other mechanism was searched, and one may be faster.", "search": "It's the lowest found in 24 tries with the learned potential OrbMol-v2, refined in PBE0-D3(BJ). Only the potential's own saddle, which lies close by, was followed downhill to both sides.", "check_against_measurements": "This reaction counts as unchecked, as the check had too few cases like it. A check on 9 measured activation energies (of β-hydride elimination from alkyls of B, Al and Ga, and of the decay of SiH4, Si2H6 and GeH4) missed its marks, as only 5 gave a saddle in PBE0. With ωB97M-V added for such saddles, 9 of the same cases give one, and ωB97M-V is off by a mean of 10 kJ/mol (6.3%), and most on Si2H6, whose saddle lies under its products. Its changes between like molecules are 83% off, and too few are clear for a verdict.", "from_the_separate_reactants_to_the_saddle_without_tunnelling": {"enthalpy_at_298_K_kJ_per_mol": {"ωB97M-V": 313.3, "PBE0-D3(BJ)": 304.6, "r²SCAN-D4": 288.7, "ωB97M(2)": 318.1, "CCSD(T)": 316.5}, "agreement": "The 5 values agree on its sign. They span 29 kJ/mol, or 9% of ωB97M-V's.", "its_parts_kJ_per_mol": {"ωB97M-V electronic energy": 334.1, "spin–orbit shift": 0.1, "PBE0-D3(BJ) zero-point energy": -20.8, "heating to 298 K": -0.2}, "PBE0-D3(BJ)_entropy_at_298_K_J_per_mol_K": -4, "ωB97M-V_Gibbs_energy_at_1_bar_kJ_per_mol": {"298 K": 315, "500 K": 314, "700 K": 314}, "D3(BJ)_dispersion's_part_of_PBE0's_value_kJ_per_mol": -2.0}, "saddle_in_PBE0-D3(BJ)": {"imaginary_wavenumber_cm⁻¹": 811, "breaking": [{"bond": "C–H", "length_Å": 1.8, "order": 0.21}, {"bond": "Sn–C", "length_Å": 2.483, "order": 0.3}], "forming": [{"bond": "Sn–H", "length_Å": 1.933, "order": 0.41}], "moving_hydrogen's_intrinsic_charge_e": -0.27, "centre's_intrinsic_charge_e": 1.23, "atoms_Å": "Sn 0.000 0.000 0.000; C 1.516 -0.317 -1.503; H 2.466 -0.554 -1.026; H 1.616 0.567 -2.133; H 1.218 -1.163 -2.124; C 0.320 0.842 1.960; H 1.325 0.605 2.305; H -0.398 0.405 2.655; H 0.173 1.922 1.934; C -1.254 1.528 -0.960; H -2.131 1.744 -0.348; H -1.581 1.190 -1.944; H -0.670 2.445 -1.078; C -0.143 -3.512 2.518; C -1.305 -2.754 1.907; C -1.157 -2.354 0.473; C -2.015 -1.445 -0.130; H -0.398 -3.859 3.521; H 0.112 -4.387 1.917; H 0.743 -2.882 2.581; H -1.560 -1.874 2.504; H -2.204 -3.385 1.921; H 0.503 -1.713 0.741; H -0.657 -3.077 -0.164; H -2.720 -0.885 0.474; H -2.191 -1.481 -1.197"}}, "rates": {"method": "Transition-state theory for this one path, with no tunnelling or recrossing. It's capped where the step or its reverse would outrun the collisions of hard spheres 5 Å across. It's the forward rate alone, in the high-pressure limit, so a small molecule at a reactor's pressure can be far slower, and a surface far faster. The rates aren't checked against measurements, and an error of 10 kJ/mol changes one 8-fold at 300 °C. The methods share their entropies, whose error can be tenfold too, and isn't in the spread.", "200 °C": {"log10_of_the_rate_per_s": {"ωB97M-V": -21.7, "PBE0-D3(BJ)": -20.8, "r²SCAN-D4": -19.0, "ωB97M(2)": -22.3, "CCSD(T)": -22.1}, "spread_across_methods_in_powers_of_ten": 3.2, "in_ωB97M-V": {"set_by": "the saddle", "ΔH_kJ_per_mol": 314, "log10_of_the_prefactor_of_exp(−ΔH/RT)_per_s": 13.0}}, "300 °C": {"log10_of_the_rate_per_s": {"ωB97M-V": -15.6, "PBE0-D3(BJ)": -14.8, "r²SCAN-D4": -13.3, "ωB97M(2)": -16.0, "CCSD(T)": -15.9}, "spread_across_methods_in_powers_of_ten": 2.7, "in_ωB97M-V": {"set_by": "the saddle", "ΔH_kJ_per_mol": 315, "log10_of_the_prefactor_of_exp(−ΔH/RT)_per_s": 13.1}}, "400 °C": {"log10_of_the_rate_per_s": {"ωB97M-V": -11.2, "PBE0-D3(BJ)": -10.5, "r²SCAN-D4": -9.3, "ωB97M(2)": -11.6, "CCSD(T)": -11.5}, "spread_across_methods_in_powers_of_ten": 2.3, "in_ωB97M-V": {"set_by": "the saddle", "ΔH_kJ_per_mol": 315, "log10_of_the_prefactor_of_exp(−ΔH/RT)_per_s": 13.2}}}, "species": [{"species": "SnMe3(nBu)", "name": "butyltrimethyltin", "formula": "C7H18Sn", "spin": "singlet", "starts_relaxed": {"by the learned potential": 40, "by DFT, until clearly higher": 3}, "in_PBE0-D3(BJ)": {"bonds_to_the_centre": [{"ligand": "Me", "count": 3, "distances_Å": {"Sn–C": 2.151}, "bond_order": 0.88, "relaxed_force_constant_N_per_m": 209, "ligand's_intrinsic_charge_e": -0.3}, {"ligand": "nBu", "count": 1, "distances_Å": {"Sn–C": 2.164}, "bond_order": 0.86, "relaxed_force_constant_N_per_m": 201, "ligand's_intrinsic_charge_e": -0.27}], "angles_degrees": {"C–Sn–C": [109, 110, 111]}, "centre's_charge_e": {"intrinsic": 1.16, "Bader": 1.59}, "dipole_moment_D": 0.23, "highest_filled_level_eV": -7.17, "orbital_gap_eV": 6.85, "zero_point_energy_kJ_per_mol": 602.8, "entropy_at_298_K_J_per_mol_K": 504, "strongest_harmonic_infrared_bands_[cm⁻¹,km/mol]": [[528, 89], [776, 157], [3056, 54], [3115, 75], [3151, 55]], "atoms_Å": "Sn 0.000 0.000 0.000; C 1.920 -0.729 -0.641; H 2.277 -1.512 0.029; H 2.646 0.084 -0.642; H 1.855 -1.139 -1.649; C 0.182 0.889 1.950; H 0.880 1.727 1.919; H 0.545 0.158 2.673; H -0.787 1.257 2.286; C -0.683 1.502 -1.379; H -1.659 1.883 -1.074; H -0.772 1.081 -2.380; H 0.019 2.335 -1.413; C 0.364 -4.390 2.154; C -0.197 -3.028 1.786; C -0.791 -2.989 0.387; C -1.405 -1.645 0.018; H 0.791 -4.392 3.159; H -0.413 -5.157 2.122; H 1.151 -4.690 1.458; H 0.596 -2.276 1.867; H -0.964 -2.733 2.510; H -0.011 -3.255 -0.336; H -1.549 -3.778 0.310; H -2.208 -1.388 0.715; H -1.857 -1.688 -0.977"}}, {"species": "SnHMe3", "name": "hydridotrimethyltin", "formula": "C3H10Sn", "spin": "singlet", "starts_relaxed": {"by the learned potential": 16, "by DFT, until clearly higher": 1}, "in_PBE0-D3(BJ)": {"bonds_to_the_centre": [{"ligand": "H", "count": 1, "distances_Å": {"Sn–H": 1.722}, "bond_order": 0.92, "relaxed_force_constant_N_per_m": 208, "ligand's_intrinsic_charge_e": -0.17}, {"ligand": "Me", "count": 3, "distances_Å": {"Sn–C": 2.146}, "bond_order": 0.89, "relaxed_force_constant_N_per_m": 214, "ligand's_intrinsic_charge_e": -0.29}], "angles_degrees": {"C–Sn–C": [110], "C–Sn–H": [109]}, "centre's_charge_e": {"intrinsic": 1.03, "Bader": 1.55}, "dipole_moment_D": 0.58, "highest_filled_level_eV": -7.83, "orbital_gap_eV": 7.56, "zero_point_energy_kJ_per_mol": 300.8, "entropy_at_298_K_J_per_mol_K": 370, "strongest_harmonic_infrared_bands_[cm⁻¹,km/mol]": [[513, 147], [765, 155], [787, 101], [1889, 217], [3155, 43]], "atoms_Å": "Sn 0.000 0.000 0.000; H -1.042 -1.278 0.495; C 1.783 -0.826 -0.864; H 2.446 -0.023 -1.187; H 1.535 -1.443 -1.728; H 2.308 -1.441 -0.134; C -1.004 1.217 -1.455; H -1.919 1.633 -1.033; H -0.357 2.038 -1.764; H -1.262 0.625 -2.333; C 0.515 1.197 1.705; H -0.380 1.625 2.156; H 1.028 0.592 2.452; H 1.176 2.009 1.400"}}, {"species": "C4H8", "name": "1-butene", "formula": "C4H8", "smiles": "C=CCC", "spin": "singlet"}], "run_times": ["search over shapes, conformers and spins, with the learned potential OrbMol-v2, 3 runs (12 to 26 atoms): 36 to 218 s each on 4 vCPUs (AMD EPYC).", "PBE0-D3(BJ) relaxations and vibrations, in the DFT code (26 atoms): 388 s on 8 vCPUs (AMD EPYC).", "single points in four functionals, with PBE0's charges and bond orders, in the DFT code, 2 runs (26 atoms): 186 to 226 s each on 8 vCPUs (AMD EPYC).", "PBE0-D3(BJ) relaxations and vibrations, in the DFT code, 2 runs (12 to 14 atoms): 38 to 156 s each on 4 vCPUs (AMD EPYC).", "single points in four functionals, with PBE0's charges and bond orders, in the DFT code, 2 runs (12 to 14 atoms): 33 to 93 s each on 4 vCPUs (AMD EPYC).", "PBE0 single points without and with spin–orbit coupling, in the DFT code, 2 runs (26 atoms): 20 to 23 s each on 8 vCPUs (AMD EPYC, Intel Xeon).", "CCSD(T) in a triple-zeta basis, and MP2 in a quadruple-zeta one, in the DFT code, 2 runs (26 atoms): 22 to 27 s each on one H200.", "PBE0 single points without and with spin–orbit coupling, in the DFT code, 2 runs (12 to 14 atoms): 5 to 12 s each on 4 vCPUs (AMD EPYC).", "CCSD(T) in a triple-zeta basis, and MP2 in a quadruple-zeta one, in the DFT code (14 atoms): 51 s on 16 vCPUs (AMD EPYC).", "CCSD(T) in a triple-zeta basis, and MP2 in a quadruple-zeta one, in the DFT code (12 atoms): 26 s on 8 vCPUs (AMD EPYC).", "search for the saddle point, with the learned potential OrbMol-v2 (26 atoms): 861 s on 4 vCPUs (AMD EPYC).", "PBE0-D3(BJ) saddle search and vibrations, in the DFT code (26 atoms): 240 s on 8 vCPUs (AMD EPYC)."]}